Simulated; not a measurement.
{"what": "Modifying a surface, as before an etch: added F, on bare Si(111), with adatoms and rest atoms (2×2)", "coverage": "8 F atoms in the cell, which is 5.2 per nm², or 2/3 for each (1×1) cell of the unreconstructed face", "series": "The coverage changes, through 2, 4, 6, 8, 12, 16, 18, 24 and 30 in the cell.", "method": "Plane-wave PAW DFT in our DFT code, with a smooth cutoff centred on 570 eV, a Γ-centred 3×3 mesh, a dipole correction, and Gaussian smearing of 0.02 eV, extrapolated to zero. Slabs and gases were relaxed in r²SCAN+rVV10. RPBE, rev-vdW-DF2 and HSE06 are single points on the r²SCAN+rVV10 structures and lattice, and of those only rev-vdW-DF2 has dispersion. The cell keeps the untreated lattice, so a modified layer can be strained. Energies have no zero-point, thermal or spin–orbit terms, and none is a barrier. Each slab's energy had a search for lower electronic states, spin-polarised ones included (a lighter one in HSE06). Each gas is the lowest of a few shapes, in each functional's own lowest spin, which needn't be the measured ground state.", "starting_surface": "H₁₂Si₇₅, over 153.5 Å². The slab was cut from the bulk crystal, with 3 bilayers, adatoms on T4 sites and an H-capped back. The lowest bilayer and its H are held. The (2×2) pattern is a model of the real face's larger 7×7 reconstruction.", "search": "Basin hopping with short anneals, on the learned potentials PET-MAD-XS and PET-MAD-S (1.6), which have no spin, tried 5,494 structures, with the added atoms on the surface, in its bonds and beneath it. From the lowest, 200 more were tried on another learned potential. The lowest structures at a neighbouring coverage (after a further search) and with other added elements were also tried here, first on a learned potential. The structure shown was missed by this coverage's own search, and found by a further search from a neighbouring coverage's lowest. The surface's own atoms could move, but none was added or lost. A structure didn't count if a molecule had come off, if two like added atoms had bonded, if one lay among the held atoms, or if it stood over 6 Å above the starting top. DFT calculated 21 of them and relaxed 18, with PET-MAD-S choosing the optimiser's steps. The lowest in this cell needn't be the real surface's form, nor one that it can reach.", "known_errors": "This kind's check against measurements passed for structures, and missed for energies and levels. In r²SCAN+rVV10, 25 bond lengths of adatoms on metals, Si and Ge were off by a mean 1.3% (0.03 Å), and the commonest site was right in all 30 layers, though for I on Ni(100) the lowest structure was a rebuilt one, and not the measured overlayer. It overbound H, O, Cl and I on metals by a mean 12% of the bond to the free atom (0.41 eV in 14 cases, against a mark of 8%), and by 28% in the four with a halogen. On those 14, rev-vdW-DF2 erred by 12% and RPBE by 5%. They take the lowest calculated coverage, which can be below the measured one. In r²SCAN+rVV10, eight changes of a work function, ionisation energy or electron affinity were off by a mean 38% (0.51 eV, against a mark of 25%), and 11 of 12 measured signs were right. The largest error was 87% (2.6 eV), for O on diamond, where the search found a rebuilt layer that the real surface needn't have. No binding energy was checked on a semiconductor. Against nine measured enthalpies of reactions among main-group gases, the bare electronic energies were off by a mean 2% (0.16 eV) in r²SCAN+rVV10, 8% in RPBE, 5% in rev-vdW-DF2 and 2% in HSE06. Against four of tungsten's fluorides, which also lack spin–orbit coupling, r²SCAN+rVV10 overbound by a mean 7% (0.9 eV). Removal energies haven't been checked against measurements, and aren't etch rates. They can jump by several eV between coverages, with how well the hole heals. Of about 1,600 whose remaining atoms another calculation also reached, a fifth were over 10% lower with the rest in its lowest known form. RPBE's removal energies can be far below the others'. In one test each on Si, TiN and HfO₂, relaxing the slabs in RPBE at its own volume raised them by 1, 5 and 19% (up to 0.65 eV), which closed under a fifth of that difference. A second search, twice as hard and from another seed, ended over 0.05 eV a cell above or below the first in 3 of 78 plain overlayers, and in 33 of 76 rebuilt layers. Those 33 differed by a median 3% of the mean reaction energy (0.04 eV), and four by over 10%. On the same structures and one k-point, VASP differed from our DFT code by a mean 0.7% in both 173 reaction energies (0.01 eV) and 100 removal energies (0.03 eV). Lower structures can still have been missed. A rebuilt layer's shift of levels depends on the structure that its search ended in, which all the methods share. In 76 such layers a second search moved it by a mean 22% (0.24 eV) in r²SCAN+rVV10, and by up to 2 eV, with a change of sign. It moved 78 plain overlayers' shifts by a mean 4%, and seven of those by 0.05 to 0.5 eV.", "lowest_structure_in_r²SCAN+rVV10": "Back bonds broken in the cell: 6. Added atoms that lie beneath a neighbour: 0. Atoms other than H, N, O, S and halogens that lie over 1.2 Å from the starting places that they best match: 2 Si (up to 3.8 Å). New bonds among the surface's own atoms: 3 Si–Si.", "reaction_energies_eV (negative is downhill)": [{"reaction": "1/2 F₂(g) → F(surface)", "mean_from_the_starting_surface": {"r²SCAN+rVV10": -4.8, "RPBE": -4.34, "rev-vdW-DF2": -4.54, "HSE06": -4.75}, "methods_on_its_sign": "they agree", "mean_from_6_to_8_in_the_cell": {"r²SCAN+rVV10": -4.44, "RPBE": -3.93, "rev-vdW-DF2": -4.21, "HSE06": -4.3}}, {"reaction": "F(g) → F(surface)", "mean_from_the_starting_surface": {"r²SCAN+rVV10": -5.67, "RPBE": -5.32, "rev-vdW-DF2": -5.71, "HSE06": -5.53}, "methods_on_its_sign": "they agree"}, {"reaction": "HF(g) → F(surface) + 1/2 H₂(g)", "mean_from_the_starting_surface": {"r²SCAN+rVV10": -1.99, "RPBE": -1.64, "rev-vdW-DF2": -1.83, "HSE06": -1.85}, "methods_on_its_sign": "they agree"}], "taking_off_an_atom": {"about": "The energy to take one atom of the surface into the gas, alone or with ligands from within 5 Å. PET-MAD-S ranked up to 12 unlike atoms that have enough within that reach, mostly with only their own and the nearest others, and DFT relaxed what the easiest of those left behind. That had no further search, so each value is an upper bound on its reaction's energy in this cell. A lone atom was taken from a modified site. Bonds and moves are net changes, since a like atom can drop into the hole. Only these products were tried.", "from_this_surface": [{"leaves_as": "SiF₂(g)", "its_unpaired_electrons_in_r²SCAN+rVV10": 0, "energy_eV": {"r²SCAN+rVV10": 2.81, "RPBE": 2.16, "rev-vdW-DF2": 2.58, "HSE06": 2.54}, "methods_on_the_sign": "they agree", "bonds_cut": {"Si–Si": 2}, "its_ligands": "It had 2 of its 2 ligands already.", "atoms_tried": 12, "largest_move_of_the_rest_Å": 0.24}, {"leaves_as": "SiF₄(g)", "its_unpaired_electrons_in_r²SCAN+rVV10": 0, "energy_eV": {"r²SCAN+rVV10": 2.44, "RPBE": 2.16, "rev-vdW-DF2": 2.72, "HSE06": 2.33}, "methods_on_the_sign": "they agree", "bonds_cut": {"Si–Si": 2, "Si–F": 2}, "its_ligands": "It had 2 of its 4 ligands, and took 2 from other atoms.", "atoms_tried": 7, "largest_move_of_the_rest_Å": 0.24}], "from_the_starting_surface": [{"leaves_as": "Si(g)", "its_unpaired_electrons_in_r²SCAN+rVV10": 2, "energy_eV": {"r²SCAN+rVV10": 5.23, "RPBE": 4.85, "rev-vdW-DF2": 5.2, "HSE06": 5.11}, "methods_on_the_sign": "they agree", "bonds_cut": {"Si–Si": 4}, "atoms_tried": 5, "largest_move_of_the_rest_Å": 0.53}]}, "the_modified_layer": {"about": "All in r²SCAN+rVV10, as means over each group. For the surface's own atoms, two numbers are the values before and after the modification. Bonds are judged by distance. A back bond joins two of the starting surface's atoms, other than H and terminal groups, and counts as broken once it's 25% longer or another atom has gone into it. ICOHP (more negative for a stronger covalent bond, and not a bond energy) and the bond order ICOBI come from our DFT code's own, still provisional projection, and compare only between bonds of the same elements. Bader's charges are left out where their basins are in doubt. Löwdin's depend on the projection, and show only trends.", "added_atoms": [{"atoms": "8 F, bonded to 1 Si", "height_over_those_Å": 1.44, "Bader_charge_e": -0.87, "Löwdin_charge_e": -0.46, "F–Si": {"length_Å": 1.601, "ICOHP_eV": -8.1, "ICOBI": 0.66}}], "lowest_and_highest_added_atom_over_the_starting_top_Å": [0.37, 1.83], "mean_distance_to_the_nearest_like_added_atom_Å": {"F": 3.45}, "the_surface's_atoms": [{"atoms": "6 Si, bonded to 1 F of the added atoms", "rise_Å": 0.07, "Bader_charge_e": [0.04, 0.89], "change_of_Löwdin_charge_e": 0.67, "back_bonds_an_atom": {"before": 3.8, "kept": 2.8, "broken": 1.0, "new": {"Si": 0.3}}, "kept_back_bonds": {"to": "Si", "length_Å": [2.407, 2.398], "ICOHP_eV": [-4.81, -5.13], "ICOBI": [0.859, 0.842]}}, {"atoms": "1 Si, bonded to 2 F of the added atoms", "rise_Å": 0.6, "Bader_charge_e": [0.13, 1.74], "change_of_Löwdin_charge_e": 1.14, "back_bonds_an_atom": {"before": 4.0, "kept": 1.0, "broken": 3.0, "new": {"Si": 1.0}}, "kept_back_bonds": {"to": "Si", "length_Å": [2.471, 2.433], "ICOHP_eV": [-4.27, -5.03], "ICOBI": [0.851, 0.824]}}], "broken_back_bonds_in_the_cell": 6}, "levels_eV": {"about": "The edges are the highest filled and lowest empty levels on the mesh, from the vacuum over the top face. The whole slab's are often states of its untreated back, so the upper half's take only levels with a third or more of their weight above about the starting slab's middle, and can jump by 1 eV or more as a level crosses that share. They are a thin slab's, which may be surface states, and aren't the bulk's ionisation energy or electron affinity.", "edges": {"r²SCAN+rVV10": {"before": {"whole_slab": [-5.07, -4.35], "upper_half": [-5.07, -4.35]}, "after": {"whole_slab": [-5.96, -4.86], "upper_half": [-5.96, -4.86]}}, "HSE06": {"before": {"whole_slab": [-5.21, -4.15], "upper_half": [-5.21, -4.15]}, "after": {"whole_slab": [-6.27, -4.75], "upper_half": [-6.27, -4.75]}}}, "rise_of_the_vacuum_level_over_the_held_atoms'_potential": {"r²SCAN+rVV10": 0.8, "RPBE": 0.8, "rev-vdW-DF2": 0.84, "HSE06": 0.95}}, "other_structures": {"others_that_r²SCAN+rVV10_relaxed_to_within_0.01_to_0.2_eV_a_cell": 1, "some_with_other_sites_or_bonds (which needn't be the next lowest)": [{"r²SCAN+rVV10_energy_above_this_one_eV_a_cell": 0.16, "added_atoms": "8 F bonded to 1 Si. Broken bonds of the surface's own: 3. New ones: 1."}, {"r²SCAN+rVV10_energy_above_this_one_eV_a_cell": 0.42, "added_atoms": "8 F bonded to 1 Si. Broken bonds of the surface's own: 7. New ones: 3."}]}, "structure": {"about": "Relaxed in r²SCAN+rVV10, in Cartesian Å, and without its 60 deepest atoms.", "cell": [[13.315, 0.0, 0.0], [-6.657, 11.531, 0.0], [0.0, 0.0, 29.0]], "added": ["F 7.78 1.92 13.56", "F 1.13 1.93 13.53", "F -2.39 7.90 13.53", "F -3.62 10.05 13.02", "F 5.47 5.80 12.23", "F 2.25 7.62 12.21", "F 5.56 9.56 12.20", "F -1.19 5.90 12.10"], "others": ["Si -2.90 8.80 12.33", "Si 7.79 1.92 11.96", "Si 1.13 1.93 11.94", "Si -1.31 9.52 10.64", "Si -4.31 7.78 10.63", "Si 5.52 5.76 10.62", "Si 2.19 7.68 10.61", "Si 5.54 9.61 10.59", "Si 8.78 0.20 10.58", "Si 8.79 3.63 10.57", "Si 5.80 1.89 10.56", "Si -0.85 1.92 10.54", "Si 2.14 3.63 10.54", "Si 2.13 0.24 10.52", "Si -1.16 5.76 10.50", "Si 1.02 9.67 9.99", "Si 7.81 5.75 9.98", "Si 11.11 0.06 9.92", "Si 4.46 3.76 9.92", "Si 4.43 0.05 9.91", "Si 11.10 3.75 9.91", "Si -5.52 9.69 9.86", "Si 1.11 5.69 9.85", "Si 4.42 7.69 9.81", "Si -2.22 7.66 9.57", "Si 7.78 1.92 9.32", "Si 1.12 1.94 9.29"]}, "run_times": ["r²SCAN+rVV10 relaxation of the starting surface in our DFT code, with other functionals' single points (87 atoms): 509 s on 16 vCPUs (AMD EPYC).", "r²SCAN+rVV10 relaxations of a gas in our DFT code, with other functionals' single points, 7 runs (1 to 5 atoms): 29 to 1,851 s each on 8 vCPUs (AMD EPYC).", "r²SCAN+rVV10 relaxations with the treatment undone, in our DFT code (87 atoms): 592 s on 16 vCPUs (AMD EPYC 9755).", "r²SCAN+rVV10 relaxations of the surfaces that products leave behind, in our DFT code, with other functionals' single points, 2 runs (86 to 92 atoms): 1,273 to 12,373 s each on 16 vCPUs (AMD EPYC, AMD EPYC 9755).", "HSE06 single points in our DFT code, from r²SCAN+rVV10's states, 2 runs (87 to 95 atoms): 68 to 89 s each on one H100.", "basin hopping on the learned potentials PET-MAD-XS and PET-MAD-S (1.6), 4 runs (95 atoms): 1,266 to 2,000 s each on 16 vCPUs (AMD EPYC).", "random changes to structures, with no calculation: 5 s on 4 vCPUs (Intel Xeon).", "relaxations with a learned potential, and not DFT, 4 runs (95 atoms): 1 to 24 s each on one shared H100.", "r²SCAN+rVV10 relaxations of a coverage's candidates in our DFT code, with other functionals' single points, 2 runs (95 atoms): 1,283 to 6,576 s each on 16 vCPUs (AMD EPYC, Intel Xeon 6975P-C)."]}